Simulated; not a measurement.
{"formula": "C13H12AgN3S2", "space_group": "P-1", "property": "spin–orbit splittings at the band edges", "method": {"name": "r²SCAN with spin–orbit coupling", "program": "dft", "known_error": "In our tests on 11 semiconductors with no atom heavier than tellurium, r²SCAN's split-off energies were typically 5% under the measured ones (in Carrier and Wei, arXiv:cond-mat/0403409), while its gaps are usually too narrow, and its spin splittings have had only one test against measurement (Sakano et al., arXiv:1205.3005)."}, "notes": ["The bands, and so the gap, were made self-consistent with spin–orbit coupling, with no atom moved.", "The crystal has an inversion, which with time reversal keeps every level twofold, so no band's spins are split.", "Coordinates of k are in the reciprocal axes of the conventional cell.", "The remaining notes are on the crystal's structure and ground state.", "r²SCAN+rVV10 puts Cu's and Ag's filled d levels too high, so such a compound's gap is typically 0.6 to 1.1 eV too narrow, and can close."], "caution": "The crystal's structure or ground state is in some doubt; see the notes after the results.", "structure": {"cell": {"a": 7.679, "b": 8.263, "c": 11.807, "alpha": 81.99, "beta": 75.19, "gamma": 65.49}, "sites": [["Ag", "2i", 0.2287, 0.3313, 0.2231], ["C", "2i", 0.0592, 0.2886, 0.8894], ["C", "2i", 0.081, 0.7429, 0.5637], ["C", "2i", 0.0567, 0.7849, 0.8792], ["C", "2i", 0.1018, 0.7581, 0.0755], ["C", "2i", 0.1536, 0.2969, 0.9725], ["C", "2i", 0.1572, 0.4427, 0.5756], ["C", "2i", 0.1593, 0.7967, 0.9566], ["C", "2i", 0.2114, 0.7612, 0.1627], ["C", "2i", 0.2232, 0.7277, 0.4613], ["C", "2i", 0.302, 0.4152, 0.4739], ["C", "2i", 0.3353, 0.5611, 0.4138], ["C", "2i", 0.3691, 0.993, 0.6883], ["C", "2i", 0.4863, 0.5401, 0.3022], ["N", "2i", 0.0466, 0.6038, 0.6206], ["N", "2i", 0.0962, 0.263, 0.0869], ["N", "2i", 0.2423, 0.9984, 0.6475], ["H", "2i", -0.008, 0.8716, 0.6018], ["H", "2i", 0.1141, 0.7969, 0.249], ["H", "2i", 0.1126, 0.3169, 0.798], ["H", "2i", 0.127, 0.3306, 0.6211], ["H", "2i", 0.0972, 0.8173, 0.7866], ["H", "2i", 0.2495, 0.844, 0.4211], ["H", "2i", 0.2856, 0.8522, 0.1339], ["H", "2i", 0.279, 0.3339, 0.9472], ["H", "2i", 0.2809, 0.8381, 0.9242], ["H", "2i", 0.3876, 0.2813, 0.4429], ["H", "2i", 0.3897, 0.5883, 0.698], ["H", "2i", 0.5384, 0.6474, 0.2871], ["S", "2i", 0.4001, 0.5358, 0.1719], ["S", "2i", 0.4586, 1.0075, 0.2523]], "relaxed_in": "r²SCAN+rVV10", "starting_structure": "a measured one from the Crystallography Open Database"}, "values": {"r²SCAN_gap_without_the_coupling_eV": 2.55, "r²SCAN_gap_with_the_coupling_eV": 2.54, "valence_top_at": "zone-boundary point k = (0.5, 0.5, 0)", "conduction_bottom_at": "near k = (0.04, 0, −0.25)", "valence_spin_splitting_meV": 0, "valence_spin_splitting_coefficient_α_eV_Å": 0, "conduction_spin_splitting_meV": 0, "conduction_spin_splitting_coefficient_α_eV_Å": 0}, "ground_state": {"method": "r²SCAN+rVV10", "program": "dft", "energy_above_hull_meV_per_atom": 231, "magnetic_order": "none"}, "notes_on_the_results": {"notes": ["Without the coupling, neither edge is a threefold level that lies clear of the other bands, so no split-off energy is given.", "The remaining notes are on the crystal's structure and ground state.", "The crystal's relaxation moved far from the starting structure.", "Its volume ends 9% smaller than in the measured structure from which it began. The calculation leaves out thermal and zero-point expansion."]}, "run_times": {"this_property": ["r²SCAN single point, 2 runs (62 atoms): 10 s (18 k-points) and 26 s (75 k-points) on 16 vCPUs (AMD EPYC).", "r²SCAN single point with band energies, 3 runs (62 atoms, 18 k-points): from 12 s (bands at 15 k-points) to 41 s (bands at 96 k-points) on 16 vCPUs (AMD EPYC), summing to 81 s.", "r²SCAN+SOC single point with band energies (62 atoms, 18 k-points, with a search for the band edges over many further k-points): 36 s on 16 vCPUs (AMD EPYC).", "Together these used 41 vCPU-minutes."]}}